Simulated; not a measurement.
{"formula": "K4AuBi", "space_group": "C2/c", "property": "orbital make-up of the electronic states", "method": {"name": "r²SCAN, with Löwdin's projections of the states", "program": "our DFT code", "known_error": "In our tests on 61 crystals, our DFT code and VASP agreed within 0.05 eV on a centre and 1 point on a share nine times in ten, but another choice of orbitals often changes a share by 10 to 60% of itself, and typically moves a centre by 0.1 eV, or by 0.3 for an early metal's d and 0.7 for a metal's p."}, "notes": ["Our DFT code projects the states on free atoms' orbitals, made orthogonal by Löwdin's method, and our own script averages over energy, so counts and shares are approximate.", "A shell's centre is the mean energy of the middle 80% of its filled states, over all its element's atoms, and its marks are the means around their 10% and 90% points. Its count includes its share of the bonds, so a formally empty shell has one too.", "Energies are from the valence-band top, and states are counted down to −12 eV, or −17 for K 3p, Bi 6s and Bi 6p. A shell may have gaps between its marks, so its centre is a mean and needn't be a level. Weight in a distant band can pull a mark far out, and the centre too.", "The shares of the highest filled and the lowest empty state are means over any states that are degenerate with them. Those within 0.3 eV can differ, since a flatter band nearby can outweigh that state.", "These states are calculated without spin–orbit coupling, which would split Au 5d and Bi 6p, and could mix or swap the make-up of the band edges.", "The remaining notes are on the crystal's structure and ground state.", "The ground state's two gaps alone don't show whether spin–orbit coupling has inverted the bands.", "Without spin–orbit coupling, the gap in r²SCAN of a compound of Pb, Bi or Po can be far wider than the real one, as it is in PbTe and Bi₂Te₃.", "With spin–orbit coupling a gap in r²SCAN is usually too narrow, unless the bands are inverted, so it needn't be nearer the real one than the gap without."], "caution": "Some of these results are doubtful; see the notes after them.", "values": {"filled_shells": {"K 3p": {"electrons_per_atom": 6.0, "centre_eV": -15.02, "lower_mark_eV": -15.2, "upper_mark_eV": -14.9}, "Au 5d": {"electrons_per_atom": 9.9, "centre_eV": -3.51, "lower_mark_eV": -3.8, "upper_mark_eV": -3.1}, "Bi 6s": {"electrons_per_atom": 1.8, "centre_eV": -9.13, "lower_mark_eV": -9.2, "upper_mark_eV": -9.1}, "Bi 6p": {"electrons_per_atom": 4.6, "centre_eV": -0.46, "lower_mark_eV": -0.9, "upper_mark_eV": -0.1}}, "shares_within_0.3_eV_of_the_valence_band_top_percent": {"Bi 6p": 84, "Au 5d": 1, "the rest": 14}, "shares_within_0.3_eV_of_the_conduction_band_bottom_percent": {"Bi 6p": 24, "Bi 6s": 6, "the rest": 70}, "shares_of_the_highest_filled_state_percent": {"Bi 6p": 94, "the rest": 6}, "shares_of_the_lowest_empty_state_percent": {"Bi 6p": 15, "Bi 6s": 6, "the rest": 79}}, "structure": {"cell": {"a": 9.96, "b": 15.713, "c": 6.547, "beta": 109.09}, "sites": [["K", "8f", 0.1224, 0.1728, 0.0676], ["K", "8f", 0.1889, 0.433, 0.344], ["Au", "4e", 0, 0.0006, 0.25], ["Bi", "4e", 0, 0.6408, 0.25]], "relaxed_in": "r²SCAN", "starting_structure": "a calculated one from the Alexandria database"}, "ground_state": {"method": "r²SCAN", "program": "our DFT code", "energy_above_hull_meV_per_atom": 45, "magnetic_order": "none"}, "notes_on_the_results": {"notes": ["The highest energy at which K 3p holds most of the states is −14.83 eV, and the next band begins 5.60 eV above that.", "The rest of the states lies in shells that aren't named, such as most elements' outer s, or in no orbital, as between the atoms. At the conduction-band bottom it is so large that the named shells are a poor description. Most metals' empty p shells aren't projected on, so their neighbours' counts and shares take in part of that weight."]}, "run_times": {"this_property": ["Our DFT code, r²SCAN single point with density of states (12 atoms, 80 k-points, 441-point k-mesh for the density of states): 75 s on 16 vCPUs (Intel Xeon)."]}}